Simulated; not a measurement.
{"formula": "Na3CrPu2Se6", "space_group": "C2/m", "property": "band gap", "method": {"name": "HSE06, without phonons or spin–orbit coupling", "program": "dft", "known_error": "We have no test on such magnets, and in our tests on four magnetic dioxides of actinides HSE06 missed the measured gap by 0.3 eV on average."}, "notes": ["The least direct gap is taken within one spin.", "HSE06's band edges were sought on its k-mesh, at points where the ground state's bands lie at or near their edges, and where its own levels pointed to a narrower gap. So a place that symmetry doesn't fix is usually taken from those bands, and is only rough.", "HSE06 can open a false gap in a magnetic chalcogenide, pnictide or intermetallic compound of V, Cr, Fe, Co or Ni that is really a metal, or make a real gap far too wide: in one of our tests three times the measured one.", "HSE06 with spin–orbit coupling isn't set up here for magnets.", "Spin–orbit coupling, which is left out, splits a partly filled f shell, and may change this gap markedly.", "Coordinates of k are in the reciprocal axes of the conventional cell.", "The remaining notes are on the crystal's structure and ground state.", "A partly filled 5f shell has several states in r²SCAN, and a calculation can end in one that is up to 0.1 eV per atom above the lowest, with another gap and another ranking of the magnetic orders.", "r²SCAN puts the filled 5f levels of plutonium too high and the empty ones too low, so the real gap may be much wider than r²SCAN's.", "The ground state's two gaps alone don't show whether spin–orbit coupling has inverted the bands.", "r²SCAN can choose the wrong magnetic order, or give one to a crystal that really has none."], "caution": "The crystal's structure or ground state is in some doubt; see the notes after the results.", "structure": {"cell": {"a": 7.141, "b": 12.231, "c": 7.276, "beta": 109.18}, "sites": [["Na", "2a", 0, 0, 0], ["Na", "4g", 0, 0.3327, 0], ["Cr", "2d", 0, 0.5, 0.5], ["Pu", "4h", 0, 0.1674, 0.5], ["Se", "4i", 0.2703, 0, 0.7182], ["Se", "8j", 0.2275, 0.3473, 0.7255]], "relaxed_in": "r²SCAN", "starting_structure": "a calculated one from the Alexandria database"}, "values": {"band_gap_eV": 1.11, "gap_type": "indirect", "valence_top_at": "Γ", "conduction_bottom_at": "near k = (0.69, 0, −0.22)", "least_direct_gap_eV": 1.33, "least_direct_gap_at": "Γ", "band_gap_with_spin_orbit_eV": null}, "ground_state": {"method": "r²SCAN", "program": "dft", "energy_above_hull_meV_per_atom": 44, "band_gap_eV": 0.31, "band_gap_with_spin_orbit_eV": 0.23, "magnetic_order": "ferromagnetic", "kind_of_order_is_decided_in_this_method": false}, "notes_on_the_results": {"notes": ["Both edges belong to the majority spin.", "The remaining notes are on the crystal's structure and ground state.", "The ground state's moments on plutonium are the spins alone, without the orbital moments that spin–orbit coupling brings. The real moments on plutonium, and their order, may be quite different, or they may vanish.", "The magnetic order is undecided, since the lowest states are too close to rank with confidence.", "The gap depends on the order: in r²SCAN and on the same k-points, another state, with opposed spins and no net moment, has a gap that is 0.09 eV wider."]}, "run_times": {"this_property": ["HSE06 single point with band energies, 2 runs (12 atoms, 3×3×3 k-mesh, bands at 8 k-points, spin-polarised): 9.2 to 11 min each on 16 vCPUs (Intel Xeon).", "PBEsol+U single point, 2 runs (12 atoms, 8 k-points, spin-polarised): 19 to 34 s each on 4 vCPUs (Intel Xeon).", "PBEsol+U search for the lowest filling of the orbitals (12 atoms, 8 k-points, spin-polarised, light settings): 3.4 min on 4 vCPUs (Intel Xeon).", "Together these used 5.7 vCPU-hours."]}}